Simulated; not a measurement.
{"formula": "TiW3", "space_group": "P4/mmm", "property": "Bader charges", "method": {"name": "r²SCAN, with Bader's analysis of the density", "program": "our DFT code", "known_error": "In our tests on over 100 crystals, our DFT code's and VASP's mean charges of an element differed by 0.01 e in the median, and by about 0.3 e at most, in perchlorates, where our DFT code's match a calculation with all the electrons."}, "notes": ["Sites are numbered by element in the order of the structure's list, and are given only where an element's atoms differ by 0.05 e or more.", "A Bader charge is not an oxidation state: in a salt it's usually smaller, and in an alloy it also counts how the atoms share the space.", "Our own script averages the atoms' charges, and gives any maximum of the density on a bond between two like atoms of a non-metal or metalloid to those atoms.", "Electrons between the atoms, as in an electride, count as an atom's unless the density has a maximum there.", "The values leave out spin–orbit coupling."], "caution": "The crystal's structure or ground state is in some doubt; see the notes after the results.", "structure": {"cell": {"a": 4.479, "c": 3.147}, "sites": [["Ti", "1a", 0, 0, 0], ["W", "1c", 0.5, 0.5, 0], ["W", "2e", 0, 0.5, 0.5]], "relaxed_in": "r²SCAN", "starting_structure": "a calculated one from the Alexandria database"}, "values": {"mean_charges_e": {"Ti": 1.22, "W": -0.41}, "charges_of_unlike_sites_e": {"W1": -0.24, "W2": -0.49}, "mean_basin_volumes_Å3": {"Ti": 9.5, "W": 17.9}}, "ground_state": {"method": "r²SCAN", "program": "our DFT code", "energy_above_hull_meV_per_atom": 59, "magnetic_order": "none"}, "notes_on_the_results": {"notes": ["The remaining notes are on the crystal's structure and ground state.", "Another structure of this formula, one built by analogy with a form of TiMo₃, in space group Immm, lies 36 meV per atom below the crystal."]}, "run_times": {"this_property": ["Our DFT code, r²SCAN single point with Bader charges (4 atoms, 3,328 k-points): 17 s on 4 vCPUs (AMD EPYC)."]}}